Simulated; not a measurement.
{"formula": "CsYTe4", "space_group": "P4/nbm", "property": "Bader charges", "method": {"name": "r²SCAN+rVV10, with Bader's analysis of the density", "program": "our DFT code", "known_error": "In our tests on over 100 crystals, our DFT code's and VASP's mean charges of an element differed by 0.01 e in the median, and by about 0.3 e at most, in perchlorates, where our DFT code's match a calculation with all the electrons."}, "notes": ["A Bader charge is not an oxidation state: in a salt it's usually smaller, and in an alloy it also counts how the atoms share the space.", "Our own script averages the atoms' charges, and gives any maximum of the density on a bond between two like atoms of a non-metal or metalloid to those atoms.", "The values leave out spin–orbit coupling."], "caution": "The crystal's structure or ground state is in some doubt; see the notes after the results.", "structure": {"origin_choice": 2, "cell": {"a": 6.856, "c": 9.4}, "sites": [["Cs", "2a", 0.25, 0.25, 0], ["Y", "2b", 0.25, 0.25, 0.5], ["Te", "8m", 0.1055, 0.8945, 0.3063]], "relaxed_in": "r²SCAN+rVV10", "starting_structure": "a calculated one, made by putting other elements into a structure from the Materials Project or the Crystallography Open Database and relaxing it with the learned potential PET-OMat"}, "values": {"mean_charges_e": {"Cs": 0.77, "Y": 1.82, "Te": -0.65}, "mean_basin_volumes_Å3": {"Cs": 40.7, "Y": 16.4, "Te": 40.2}}, "ground_state": {"method": "r²SCAN+rVV10", "program": "our DFT code", "energy_above_hull_meV_per_atom": 0, "magnetic_order": "none"}, "notes_on_the_results": {"notes": ["The remaining notes are on the crystal's structure and ground state.", "In r²SCAN+rVV10, a gap as narrow as this crystal's is often half the real one, or less."]}, "run_times": {"this_property": ["Our DFT code, r²SCAN+rVV10 single point with Bader charges (12 atoms, 96 k-points): 41 s on 4 vCPUs (Intel Xeon)."]}}